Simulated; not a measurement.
{"formula": "Hf4FeP", "space_group": "P4/mcc", "property": "electric field gradients and quadrupole couplings", "method": {"name": "r²SCAN", "program": "dft", "known_error": "In our tests on 74 crystals, none a known magnet or with a U, 83 quadrupole couplings lay typically 10% from the measured ones, but small ones can be far off, and in four salts with nearly degenerate d orbitals Fe's Mössbauer splittings were mostly 1.6 to 3 times too large."}, "notes": ["The gradients are for atoms at rest. Vzz is the tensor's principal value of largest size. A coupling is the size of eQVzz/h, for the isotope's tabulated quadrupole moment Q (Stone, IAEA, INDC(NDS)-0833, 2021).", "Spin–orbit coupling is left out, which can move the gradients at and beside Hf. In our tests it moved some heavy elements' by next to nothing, and Bi's in Bi₂Se₃ by over half.", "The gradients are those of the magnetic state, whose order, uneven filling of the orbitals or slight distortion can give a site a gradient or an asymmetry that the structure's symmetry forbids. Where it makes a site's atoms differ, the largest is given. An NQR line leaves out the hyperfine field of that order, which would split it.", "The remaining notes are on the crystal's structure and ground state.", "r²SCAN puts the magnetic metals Cr, Fe and Co too low in energy beside many of their compounds, so one that has been made can seem unstable, most of all where that element is among its competing phases.", "r²SCAN can give a metal moments that are too large, or that the real one lacks, and can choose the wrong order."], "caution": "Some of these results are doubtful; see the notes after them.", "values": {"sites": {"Hf": {"Vzz_1e21_V_per_m2": 7.03, "asymmetry": 0.7, "Vzz_axis": "at right angles to c", "isotope": "177Hf", "quadrupole_coupling_size_MHz": 573, "highest_NQR_line_MHz": 116}, "Fe": {"Vzz_1e21_V_per_m2": -3.04, "asymmetry": 0.0}, "P": {"Vzz_1e21_V_per_m2": 7.23, "asymmetry": 0.0}}}, "structure": {"cell": {"a": 6.405, "c": 5.277}, "sites": [["Hf", "8m", 0.1599, 0.3358, 0], ["Fe", "2a", 0, 0, 0.25], ["P", "2c", 0.5, 0.5, 0.25]], "relaxed_in": "r²SCAN", "starting_structure": "a calculated one from the Materials Project"}, "ground_state": {"method": "r²SCAN", "program": "dft", "energy_above_hull_meV_per_atom": 120, "magnetic_order": "ferromagnetic"}, "notes_on_the_results": {"notes": ["At Fe and P, a coarser mesh of k-points may change the gradient by up to a quarter, or by 0.04 × 10²¹ V/m² where it is small."]}, "run_times": {"this_property": ["r²SCAN single point with electric field gradients, 2 runs (12 atoms, spin-polarised): 40 s (384 k-points) and 1.9 min (864 k-points) on 16 vCPUs (AMD EPYC)."]}}